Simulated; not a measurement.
{"formula": "C14H16N14Zn", "space_group": "C2/m", "property": "refractive index and optical absorption", "method": {"name": "r²SCAN+rVV10 by independent particles, moved to HSE06's gap, without excitons, local fields, phonons or spin–orbit coupling", "program": "dft", "known_error": "In our tests on 54 crystals with direct gaps over 1.2 eV, it missed the refractive index measured below the gap by 3% on average, while Abbe numbers were about a quarter too high, and absorption near the edge was often only half the measured."}, "notes": ["Local fields would lower the index and the absorption most for light polarised perpendicular to its chains.", "The remaining notes are on the crystal's structure and ground state.", "r²SCAN makes azides too stable beside N₂. So an azide can seem stable though the real one would release energy by giving off N₂.", "The gap in r²SCAN+rVV10 is typically 20 to 30% too narrow, by our tests."], "values": {"refractive_index_at_long_wavelengths": 1.71, "electronic_permittivity": 2.91, "refractive_index_at_589_nm": 1.74, "refractive_index_at_589_nm_by_polarisation": {"along b": 1.67, "at 5° from c": 1.71, "nearly perpendicular to the bc plane": 1.83}, "birefringence_at_long_wavelengths": 0.146, "birefringence_at_589_nm": 0.163, "abbe_number": 32, "onset_of_direct_absorption_at_1_per_μm_eV": 5.07, "onset_above_band_gap_eV": 0.29, "onset_of_direct_absorption_at_10_per_μm_eV": 5.74, "direct_absorption_at_589_nm_per_μm": 0, "efficiency_of_an_ideal_solar_cell_0.5_μm_thick_by_direct_absorption_percent": 0.0}, "structure": {"cell": {"a": 16.014, "b": 9.037, "c": 6.915, "beta": 109.72}, "sites": [["Zn", "2a", 0, 0, 0], ["C", "4i", 0.2841, 0, 0.9599], ["C", "8j", 0.0943, 0.192, 0.7516], ["C", "8j", 0.1243, 0.2786, 0.0586], ["C", "8j", 0.1466, 0.3131, 0.7639], ["N", "4i", 0.0783, 0, 0.3205], ["N", "4i", 0.1566, 0, 0.3883], ["N", "4i", 0.234, 0, 0.4602], ["N", "8j", 0.0812, 0.171, 0.9364], ["N", "8j", 0.1651, 0.3674, 0.9599], ["H", "4i", 0.2252, 0, 1.005], ["H", "4i", 0.265, 0, 0.7928], ["H", "8j", 0.0658, 0.1196, 0.6225], ["H", "8j", 0.1286, 0.2956, 0.2162], ["H", "8j", 0.174, 0.3641, 0.6572]], "relaxed_in": "r²SCAN+rVV10", "starting_structure": "a measured one from the Crystallography Open Database"}, "ground_state": {"method": "r²SCAN+rVV10", "program": "dft", "energy_above_hull_meV_per_atom": 251, "magnetic_order": "none"}, "notes_on_the_results": {"notes": ["Every transition is moved up by 1.04 eV, which makes the least direct gap 4.79 eV, as in HSE06. That is also its band gap, to within 0.02 eV.", "The transition across r²SCAN+rVV10's least direct gap, at Γ, is forbidden or nearly so: its Kane energy 2|p|²/m is under 0.01 eV. The first transition at that point whose mean Kane energy is 1 eV or more lies 1.16 eV higher.", "Some polarisation reaches 1 per μm at 4.96 eV, and at 5.12 eV all of them do, a spread of 0.16 eV. The first polarisation lies perpendicular to the ab plane and the last along b, 90° apart. In between, the strongest absorption falls back to 0.90 per μm, at 5.01 eV.", "Up to 12 eV, the mean ε₂, smoothed, has peaks of 5.8 at 6.8 eV, 2.2 at 8.0 eV and 1.7 at 8.6 eV.", "The onsets share the error of HSE06's gap. In our tests on crystals other than halides to which it gave 4 to 6 eV, HSE06 missed 14 measured band gaps by 0.4 eV on average, nearly always too narrow, and 28 edges of absorption by as much, either way."]}, "run_times": {"this_property": ["HSE06 single point with band energies (45 atoms, 12 k-points, bands at 4 k-points): 25 s on 16 vCPUs (AMD EPYC).", "r²SCAN+rVV10 single point with independent-particle optics, 2 runs (45 atoms, 36 k-points): 22 s (1 k-point for the optics, 70 empty bands) and 4.0 min (112 empty bands) on 16 vCPUs (AMD EPYC).", "Together these used 77 vCPU-minutes."]}}